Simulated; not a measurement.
{"formula": "V5Sn", "space_group": "Cmmm", "property": "magnetic moments under pressure", "method": {"name": "r²SCAN, from cells of slightly less and more volume with the shape and atoms relaxed, at 0 K", "program": "dft", "known_error": "In our tests of r²SCAN on three strongly magnetic metals, the net moment's fall with pressure was within 12% of the measured one in two of them, but three times too small in YFe₂, and in 29 crystals whose d ln m/d ln V was 1 or more, another meta-GGA found no magnetic order in half, and typically differed by a factor of two in the rest."}, "notes": ["The values leave out spin–orbit coupling."], "caution": "Some of these results are doubtful; see the notes after them.", "values": {"log_moment_slope_with_log_volume": 7.44, "hydrostatic_bulk_modulus_GPa": 143}, "structure": {"cell": {"a": 4.355, "b": 12.629, "c": 3.191}, "sites": [["V", "2a", 0, 0, 0], ["V", "4i", 0, 0.319, 0], ["V", "4j", 0, 0.163, 0.5], ["Sn", "2c", 0.5, 0, 0.5]], "relaxed_in": "r²SCAN", "starting_structure": "a calculated one from the Alexandria database"}, "ground_state": {"method": "r²SCAN", "program": "dft", "energy_above_hull_meV_per_atom": 37, "magnetic_order": "antiferromagnetic"}, "notes_on_the_results": {"notes": ["With 2% less and more volume (steps of 0.02 in ln V), and the shape and atoms relaxed, in the same magnetic order, the pressure changes by +2.97 and −2.73 GPa, which is a bulk modulus of 143 GPa. Each 1% of volume changes a by 0.32%, b by 0.41% and c by 0.27%.", "The integral of the spin density's size, which is 0.65 μB per atom, changes by −15.80% when squeezed and by +13.94% when stretched, so d ln m/d ln V is 7.44.", "Its elastic constants didn't settle whether the structure is mechanically stable, and these results are for it with its symmetry kept.", "The remaining notes are on the crystal's structure and ground state.", "DFT often gives a metal weak moments that the real one lacks, so this one's may not be real."]}, "run_times": {"this_property": ["r²SCAN relaxation in a fixed cell, 6 runs (12 atoms, 480 k-points, spin-polarised): from 20 s (1 step) to 57 s (4 steps) on 16 vCPUs (AMD EPYC), summing to 4.0 min."]}}